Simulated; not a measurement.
{"formula": "Ta2NbRuPt2", "space_group": "Pmma", "property": "Bader charges", "method": {"name": "r²SCAN, with Bader's analysis of the density", "program": "our DFT code", "known_error": "In our tests on over 100 crystals, our DFT code's and VASP's mean charges of an element differed by 0.01 e in the median, and by about 0.3 e at most, in perchlorates, where our DFT code's match a calculation with all the electrons."}, "notes": ["A Bader charge is not an oxidation state: in a salt it's usually smaller, and in an alloy it also counts how the atoms share the space.", "Our own script averages the atoms' charges, and gives any maximum of the density on a bond between two like atoms of a non-metal or metalloid to those atoms.", "Electrons between the atoms, as in an electride, count as an atom's unless the density has a maximum there.", "The values leave out spin–orbit coupling.", "The remaining notes are on the crystal's structure and ground state.", "r²SCAN can give a metal moments that are too large, or that the real one lacks, and can choose the wrong order."], "structure": {"cell": {"a": 13.854, "b": 2.84, "c": 4.927}, "sites": [["Ta", "4i", 0.0928, 0, 0.1932], ["Nb", "2e", 0.25, 0, 0.8065], ["Ru", "2f", 0.25, 0.5, 0.3192], ["Pt", "4j", 0.0785, 0.5, 0.6865]], "relaxed_in": "r²SCAN", "starting_structure": "a calculated one from the Open Quantum Materials Database"}, "values": {"mean_charges_e": {"Ta": 1.26, "Nb": 1.09, "Ru": -1.0, "Pt": -1.3}, "mean_basin_volumes_Å3": {"Ta": 13.4, "Nb": 13.5, "Ru": 17.4, "Pt": 19.6}}, "ground_state": {"method": "r²SCAN", "program": "our DFT code", "energy_above_hull_meV_per_atom": 109, "magnetic_order": "antiferromagnetic"}, "run_times": {"this_property": ["Our DFT code, r²SCAN single point with Bader charges (24 atoms, 240 k-points, spin-polarised): 2.2 min on 16 vCPUs (Intel Xeon)."]}}